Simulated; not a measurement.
{"material": "amorphous Ta₀.₈Zn₀.₂O₂.₂ on GaN", "family": "amorphous insulators on GaN and silicon carbide", "design": {"channel": "GaN", "host": "Ta", "guest": "Zn", "share": 0.2, "nitrogen": 0}, "what": "one cell of amorphous Ta₀.₈Zn₀.₂O₂.₂", "formula": "Ta24Zn6O66", "method": "Quenched from the melt with the learned potential PET-MAD, which also gave the vibrations, and relaxed with its cell in r²SCAN (our DFT code). The gap with vibrations is from one snapshot, so its difference from the gap at rest is noisy. A gap is at Γ. It passes over one filled level for every 20 anions, and up to as many empty ones that are spread over fewer than ten atoms. The optical permittivity is from r²SCAN in VASP.", "check_against_measurements": {"summary": "Barriers for holes were compared with 18 photoemission values from three groups, mostly of simple oxides on GaN. A change of insulator within one group's values was 0.63 eV off, against 1.03 eV for predicting no change, but among the metal oxides alone it was hardly better than predicting no change. Barriers for electrons failed the same check (1.6 eV off, no better than no change), and oxynitrides, the interface's own dipole and the other properties are unchecked.", "properties": {"barrier for holes": {"bar": "missed, with an error in a change of 0.63 eV, where 0.5 was allowed and predicting no change gives 1.03", "least_change_taken_as_resolved": "0.65 eV"}}, "failed": {"barrier for electrons": "an error in a change of 1.63 eV, against a bar of 0.50 and 1.60 for predicting no change"}}, "known_limit": "Against 12 measured cases on GaN and SiC, ten of this method's conduction edges were within about 0.8 eV, as often high as low. MgO's was about 3 eV too low, and that of an oxide of Al and Ti 1.5 eV too high. So a change in the barrier for electrons between insulators was no better than predicting none.", "caveats": ["By our own rule, a cell is partly crystallised if its cations' strongest Bragg peak is over half a perfect crystal's. Glassy ones have 0.15 to 0.4 of it, and some lie between.", "The hybrid's gaps of these glasses can miss those of real films by about 2 eV either way. Silica's is 9.9 eV against a measured 8.9 (Afanas'ev and Stesmans, 2000), and MgO's barriers on GaN are 2.3 eV for holes and 0.1 for electrons, against a measured 1.2 and 2.8 (Supardan and colleagues, 2019)."], "quench_ps": 14.1, "partly_crystallised": false, "density_g_cm3": 6.965, "optical_permittivity_zz": 4.051, "gap_ev": {"r2scan": 3.698, "hse06": 4.778, "dielectric_dependent_pbe0": 5.515, "dielectric_dependent_pbe0_with_vibrations": 5.19}, "cations": {"Ta": {"anions_around": 5.542, "median_bond_angstrom": 1.951}, "Zn": {"anions_around": 4.167, "median_bond_angstrom": 1.964}}, "largest_force_left_ev_angstrom": 0.054, "structure_from_learned_potential": {"lattice_angstrom": [[11.289, 0.0, 0.0], [0.0, 11.289, 0.0], [0.0, 0.0, 11.289]], "sites_fractional": [["Ta", 0.2191, 0.3408, 0.8957], ["O", 0.3194, 0.4682, 0.8519], ["Ta", 0.7199, 0.6135, 0.2205], ["O", 0.579, 0.6548, 0.5478], ["O", 0.9576, 0.3338, 0.8256], ["O", 0.8411, 0.705, 0.581], ["Ta", 0.3659, 0.8531, 0.3494], ["Ta", 0.6084, 0.652, 0.713], ["Ta", 0.7903, 0.385, 0.803], ["Ta", 0.9981, 0.8629, 0.9433], ["Ta", 0.4069, 0.3337, 0.2582], ["Zn", 0.8313, 0.8352, 0.7126], ["Zn", 0.473, 0.9527, 0.8543], ["O", 0.579, 0.3192, 0.2657], ["O", 0.9455, 0.9365, 0.5176], ["O", 0.8086, 0.0092, 0.7061], ["O", 0.9756, 0.5164, 0.4281], ["O", 0.6748, 0.7817, 0.2063], ["Ta", 0.6142, 0.3575, 0.0842], ["O", 0.1958, 0.3004, 0.7349], ["O", 0.1168, 0.182, 0.9074], ["O", 0.132, 0.3744, 0.4948], ["O", 0.5718, 0.5839, 0.3078], ["O", 0.2395, 0.3887, 0.2722], ["O", 0.1091, 0.4367, 0.9803], ["O", 0.6242, 0.199, 0.0705], ["Ta", 0.0128, 0.1366, 0.2144], ["O", 0.9834, 0.8248, 0.7879], ["O", 0.4776, 0.9628, 0.4008], ["Zn", 0.7698, 0.6734, 0.9523], ["O", 0.7876, 0.2061, 0.8645], ["O", 0.2757, 0.8614, 0.51], ["O", 0.6771, 0.3982, 0.9292], ["O", 0.4479, 0.8063, 0.9344], ["O", 0.2841, 0.0074, 0.8236], ["Ta", 0.7617, 0.9266, 0.1566], ["O", 0.0558, 0.0554, 0.3556], ["O", 0.2453, 0.7476, 0.7441], ["O", 0.8584, 0.6299, 0.1216], ["O", 0.9473, 0.2465, 0.0807], ["Ta", 0.2467, 0.0677, 0.9865], ["O", 0.6465, 0.0155, 0.2474], ["O", 0.7047, 0.5216, 0.7233], ["O", 0.1442, 0.928, 0.9931], ["Ta", 0.0642, 0.3566, 0.6443], ["O", 0.395, 0.1749, 0.2509], ["O", 0.7239, 0.8907, 0.4689], ["Ta", 0.6403, 0.0257, 0.4322], ["O", 0.4282, 0.814, 0.1961], ["O", 0.9926, 0.2127, 0.6233], ["Zn", 0.5134, 0.0922, 0.1456], ["O", 0.5735, 0.0806, 0.8289], ["O", 0.729, 0.4499, 0.1705], ["O", 0.3651, 0.685, 0.3823], ["O", 0.8855, 0.0449, 0.1568], ["O", 0.6019, 0.087, 0.5846], ["O", 0.7034, 0.7586, 0.8034], ["Ta", 0.4691, 0.5729, 0.4423], ["O", 0.3883, 0.0215, 0.0494], ["O", 0.6211, 0.6423, 0.0486], ["O", 0.042, 0.5103, 0.1962], ["O", 0.7427, 0.1518, 0.408], ["Ta", 0.9931, 0.5539, 0.0359], ["O", 0.4673, 0.6246, 0.7792], ["Ta", 0.2812, 0.8996, 0.6888], ["Ta", 0.116, 0.9255, 0.4502], ["O", 0.3596, 0.5554, 0.5835], ["O", 0.0472, 0.7764, 0.4166], ["Ta", 0.0856, 0.4177, 0.3301], ["O", 0.866, 0.8629, 0.2789], ["O", 0.1402, 0.5209, 0.7002], ["Ta", 0.2891, 0.5822, 0.728], ["O", 0.7243, 0.445, 0.4677], ["Ta", 0.875, 0.8059, 0.4323], ["Ta", 0.948, 0.1911, 0.9285], ["O", 0.873, 0.5323, 0.913], ["O", 0.4405, 0.8968, 0.6818], ["Ta", 0.8436, 0.5399, 0.5202], ["O", 0.3167, 0.2344, 0.9736], ["O", 0.9991, 0.2831, 0.302], ["O", 0.14, 0.9877, 0.6134], ["O", 0.9068, 0.4479, 0.6486], ["O", 0.8024, 0.6508, 0.3663], ["O", 0.708, 0.2925, 0.686], ["Zn", 0.969, 0.0518, 0.644], ["O", 0.6308, 0.9218, 0.0369], ["O", 0.2233, 0.9172, 0.3052], ["O", 0.9438, 0.0259, 0.9146], ["Ta", 0.5344, 0.7887, 0.0679], ["Zn", 0.694, 0.3064, 0.3859], ["Ta", 0.688, 0.1255, 0.7277], ["O", 0.8477, 0.8372, 0.0212], ["O", 0.45, 0.397, 0.1041], ["O", 0.0542, 0.6981, 0.9946], ["O", 0.4306, 0.4147, 0.411], ["O", 0.1508, 0.1151, 0.1322]]}, "structure_after_r2scan": {"lattice_angstrom": [[10.932, 0.42, 0.01], [0.42, 11.261, -0.125], [0.01, -0.125, 11.231]], "sites_fractional": [["Ta", 0.229, 0.3267, 0.8933], ["O", 0.3288, 0.447, 0.8487], ["Ta", 0.7128, 0.6202, 0.218], ["O", 0.5991, 0.656, 0.5606], ["O", 0.9578, 0.3317, 0.8195], ["O", 0.8484, 0.7103, 0.5861], ["Ta", 0.3754, 0.8419, 0.3426], ["Ta", 0.5704, 0.7049, 0.7292], ["Ta", 0.7816, 0.4012, 0.7982], ["Ta", 0.0077, 0.8545, 0.9401], ["Ta", 0.3925, 0.3334, 0.2522], ["Zn", 0.8287, 0.8448, 0.7133], ["Zn", 0.4898, 0.9716, 0.8617], ["O", 0.5823, 0.3248, 0.2561], ["O", 0.9386, 0.9455, 0.4974], ["O", 0.8014, 0.0193, 0.6965], ["O", 0.9159, 0.4885, 0.4347], ["O", 0.6638, 0.7971, 0.2055], ["Ta", 0.6099, 0.3671, 0.0846], ["O", 0.1969, 0.2891, 0.7327], ["O", 0.1241, 0.1702, 0.9064], ["O", 0.1305, 0.3948, 0.4987], ["O", 0.5628, 0.5842, 0.2968], ["O", 0.219, 0.3614, 0.2775], ["O", 0.1167, 0.4229, 0.9899], ["O", 0.6347, 0.2099, 0.0546], ["Ta", 0.0218, 0.136, 0.2199], ["O", 0.9842, 0.8105, 0.7886], ["O", 0.4819, 0.9611, 0.3783], ["Zn", 0.7705, 0.6768, 0.9445], ["O", 0.7858, 0.213, 0.8523], ["O", 0.2931, 0.8941, 0.5085], ["O", 0.671, 0.4177, 0.9282], ["O", 0.4941, 0.8067, 0.9018], ["O", 0.3095, 0.9997, 0.8113], ["Ta", 0.7756, 0.9247, 0.1636], ["O", 0.0748, 0.0627, 0.3646], ["O", 0.2454, 0.7426, 0.7401], ["O", 0.8597, 0.6372, 0.1278], ["O", 0.9451, 0.2346, 0.08], ["Ta", 0.253, 0.0567, 0.987], ["O", 0.6677, 0.0348, 0.2542], ["O", 0.7078, 0.5491, 0.7198], ["O", 0.1628, 0.9177, 0.9739], ["Ta", 0.0599, 0.3606, 0.6457], ["O", 0.4085, 0.173, 0.2377], ["O", 0.7218, 0.8943, 0.473], ["Ta", 0.6333, 0.0319, 0.4334], ["O", 0.4156, 0.7958, 0.1815], ["O", 0.9985, 0.2188, 0.6022], ["Zn", 0.5331, 0.0984, 0.1281], ["O", 0.5651, 0.1065, 0.8284], ["O", 0.7334, 0.4571, 0.1644], ["O", 0.3903, 0.6931, 0.4117], ["O", 0.9096, 0.0303, 0.1711], ["O", 0.5735, 0.0923, 0.5857], ["O", 0.7087, 0.7688, 0.8063], ["Ta", 0.4956, 0.5539, 0.4507], ["O", 0.4069, 0.9933, 0.043], ["O", 0.6221, 0.6562, 0.0484], ["O", 0.0422, 0.5173, 0.2096], ["O", 0.7375, 0.1579, 0.437], ["Ta", 0.0001, 0.5546, 0.0444], ["O", 0.4644, 0.6102, 0.7952], ["Ta", 0.2858, 0.8887, 0.6854], ["Ta", 0.1165, 0.9194, 0.452], ["O", 0.3741, 0.5436, 0.5889], ["O", 0.0557, 0.7638, 0.4359], ["Ta", 0.0552, 0.4176, 0.3434], ["O", 0.877, 0.8376, 0.2749], ["O", 0.1391, 0.5166, 0.7099], ["Ta", 0.2946, 0.5693, 0.7312], ["O", 0.6636, 0.4576, 0.4758], ["Ta", 0.8781, 0.7956, 0.4356], ["Ta", 0.9461, 0.1879, 0.9228], ["O", 0.8807, 0.5334, 0.9194], ["O", 0.4613, 0.8381, 0.6739], ["Ta", 0.7872, 0.5542, 0.547], ["O", 0.3332, 0.2119, 0.9675], ["O", 0.976, 0.282, 0.3059], ["O", 0.1251, 0.9621, 0.6297], ["O", 0.8933, 0.4517, 0.6501], ["O", 0.7786, 0.6574, 0.3778], ["O", 0.6881, 0.3104, 0.684], ["Zn", 0.9502, 0.0678, 0.6194], ["O", 0.6369, 0.944, 0.0449], ["O", 0.2126, 0.8799, 0.3045], ["O", 0.9463, 0.0225, 0.915], ["Ta", 0.5362, 0.8121, 0.0638], ["Zn", 0.6874, 0.3089, 0.3885], ["Ta", 0.674, 0.1441, 0.7179], ["O", 0.8543, 0.8395, 0.0204], ["O", 0.4342, 0.401, 0.1015], ["O", 0.0676, 0.6922, 0.0002], ["O", 0.4232, 0.4148, 0.4027], ["O", 0.1674, 0.1042, 0.1345]]}, "run_times": ["r²SCAN and HSE06 on the channel's crystal in our DFT code (4 atoms): 11 s on 16 vCPUs (Intel Xeon).", "melt, quench and vibrations of the glass with PET-MAD, 6 runs (96 atoms): 1,755 to 1,874 s each on 4 vCPUs (AMD EPYC).", "r²SCAN relaxation of the glass in our DFT code, 6 runs (96 atoms): 202 to 1,377 s each on 16 vCPUs (Intel Xeon).", "levels of the glass in our DFT code, once with HSE06 and twice with dielectric-dependent PBE0, 6 runs (96 atoms): 264 to 570 s each on 16 vCPUs (Intel Xeon).", "melt and quench of the insulator on the channel with PET-MAD, 10 runs (289 atoms): 1,245 to 1,993 s each on 16 vCPUs (AMD EPYC).", "r²SCAN relaxation of the stack in our DFT code, 10 runs (379 atoms): 379 to 1,254 s each on 16 vCPUs (Intel Xeon)."]}